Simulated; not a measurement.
{"formula": "Y2ScTe2", "space_group": "P4/mbm", "property": "relaxed structure and formation energy", "method": {"name": "r²SCAN+rVV10", "program": "dft"}, "notes": ["A learned potential took the relaxation's first steps, and DFT finished it. No distortion of lower symmetry was looked for, except any that an order of spins or orbitals brings, so the crystal may be unstable against one.", "The values with spin–orbit coupling rest on a further run, with no atom moved and the spins started along c. All the others leave it out.", "The hull is built from a list of measured and predicted phases of these elements, in the same method. Most of those were relaxed by a learned potential and then loosely by DFT, which in a few left the potential's cell as it was.", "In our tests the cohesive energies of 22 transition metals missed by 0.4 eV per atom on average, and a compound carries its elements' errors in proportion.", "The states at the Fermi level are averaged over about 0.1 eV.", "The formation energy is relative to hcp Y (ferromagnetic in r²SCAN+rVV10, unlike the real metal; the moments lower that metal by about 40 meV per Y atom), hcp Sc (ferromagnetic in r²SCAN+rVV10, unlike the real metal; the moments lower that metal by about 40 meV per Sc atom) and trigonal Te.", "Our list of phases has no other structure of this formula, so none was compared."], "caution": "Some of these results are doubtful; see the notes after them.", "structure": {"cell": {"a": 8.076, "c": 4.042}, "sites": [["Y", "4g", 0.1526, 0.6526, 0], ["Sc", "2b", 0, 0, 0.5], ["Te", "4h", 0.3495, 0.8495, 0.5]], "relaxed_in": "r²SCAN+rVV10", "before_relaxation": {"source": "a calculated one from the Alexandria database", "space_group": "P4/mbm", "cell": {"a": 8.144, "c": 4.018}, "sites": [["Y", "4g", 0.1531, 0.6531, 0], ["Sc", "2b", 0, 0, 0.5], ["Te", "4h", 0.3504, 0.8504, 0.5]]}}, "values": {"formation_energy_eV_per_atom": -1.154, "energy_above_hull_meV_per_atom": 111, "cohesive_energy_eV_per_atom": 4.74, "band_gap_eV": 0.0, "states_at_fermi_level_per_eV_per_atom": 0.6, "unenhanced_sommerfeld_coefficient_mJ_per_K2_per_mol_of_atoms": 1.42, "density_g_per_cm3": 6.02, "volume_Å3_per_atom": 26.36, "magnetic_order": "antiferromagnetic", "kind_of_order_is_decided_in_this_method": true, "net_moment_μB_per_formula_unit": 0.0, "formation_energy_with_spin_orbit_eV_per_atom": -1.147, "band_gap_with_spin_orbit_eV": 0.0, "states_at_fermi_level_with_spin_orbit_per_eV_per_atom": 0.6, "dimensions_of_bonding": 3, "is_polar": false, "nearest_neighbours_Å": {"Y–Te": 3.02, "Sc–Te": 3.07}, "neighbours": {"Y": "6 Te (2 at 3.02 and 4 at 3.17 Å), 1 Y at 3.49 Å and 4 Sc at 3.67 Å [distorted YTe₆ trigonal prism]", "Sc": "4 Te at 3.07 Å and 8 Y at 3.67 Å", "Te": "6 Y (2 at 3.02 and 4 at 3.17 Å), 2 Sc at 3.07 Å and 1 Te at 3.44 Å"}, "lowest_mixture_of_other_formulas": [{"formula": "YScTe", "space_group": "P4/nmm", "share_of_atoms": 0.6, "formation_energy_eV_per_atom": -1.057, "structure_is_from": "Alexandria"}, {"formula": "YTe", "space_group": "P6_3/mmc", "share_of_atoms": 0.4, "formation_energy_eV_per_atom": -1.578, "structure_is_by_analogy": true}], "energy_above_that_mixture_meV_per_atom": 111}, "notes_on_the_results": {"notes": ["Through its 6 Te, Y shares faces with 3 Y, edges with 6 Y and 4 Sc, and corners with 8 Y (Y–Te–Y 146°) and 4 Sc. Through its 4 Te, Sc shares edges with 8 Y, and corners with 8 Y and 4 Sc (Sc–Te–Sc 137°).", "The YTe in the mixture lies 35 meV per atom below a measured form, which is in space group Fm-3m (COD 9008769).", "Only some starts reach its moments, and DFT often gives such a metal moments that the real one lacks, so this one's may not be real."], "on_the_method": {"known_error": "On compounds with a large volume per atom in our tests, it missed measured formation enthalpies by 0.06 eV per atom and volumes by 1.7% on average. Its competing phases and elements may have used any of our builds. Put on one zero, their energies agreed within 0.13 meV per atom in nine of ten, but about one magnetic run in fifty ended in another state."}}, "run_times": {"relaxation_and_ground_state": ["The learned potential PET-MAD, first guess at the structure, which DFT may not use (10 atoms): 13 s on 4 vCPUs (AMD EPYC).", "r²SCAN+rVV10 single point, 11 runs: from 17 s (10 atoms, 108 k-points, light settings) to 58 s (20 atoms, 3×3×3 k-mesh, spin-polarised, light settings) on 4 vCPUs (Intel Xeon), summing to 5.6 min.", "r²SCAN+rVV10 single point, 7 runs (20 atoms, spin-polarised): from 9 s (54 k-points, light settings) to 76 s (180 k-points) on 16 vCPUs, summing to 2.9 min.", "r²SCAN+rVV10 relaxation, 3 runs (5 steps): from 7 s (10 atoms, 160 k-points) to 36 s (20 atoms, 5×5×5 k-mesh, spin-polarised) on 16 vCPUs (AMD EPYC), summing to 50 s.", "r²SCAN+rVV10 single point with band energies (20 atoms, 180 k-points, bands at 68 k-points, spin-polarised): 48 s on 16 vCPUs (AMD EPYC).", "r²SCAN+rVV10 single point with density of states (20 atoms, 54 k-points, 432-point k-mesh for the density of states, spin-polarised): 26 s on 16 vCPUs (AMD EPYC).", "r²SCAN+rVV10+SOC single point with density of states (20 atoms, 54 k-points, 432-point k-mesh for the density of states): 89 s on 16 vCPUs (AMD EPYC).", "Together these used 2.1 vCPU-hours."]}}